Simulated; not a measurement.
{"formula": "CsRb2InP2", "space_group": "Ibam", "property": "electric field gradients and quadrupole couplings", "method": {"name": "r²SCAN+rVV10", "program": "dft", "known_error": "In our tests on 74 crystals, 83 quadrupole couplings of various elements lay typically 10% from the measured ones, and within 25% four times in five, though small ones can be far off."}, "notes": ["The gradients are for atoms at rest. Vzz is the tensor's principal value of largest size. A coupling is the size of eQVzz/h, for the isotope's tabulated quadrupole moment Q (Stone, IAEA, INDC(NDS)-0833, 2021).", "Spin–orbit coupling is left out, which can move the gradients at and beside In. In our tests it moved some heavy elements' by next to nothing, and Bi's in Bi₂Se₃ by over half."], "caution": "The crystal's structure or ground state is in some doubt; see the notes after the results.", "values": {"sites": {"Cs": {"Vzz_1e21_V_per_m2": -17.6, "asymmetry": 0.3, "isotope": "133Cs", "quadrupole_coupling_size_MHz": 1.46, "highest_NQR_line_MHz": 0.309}, "Rb": {"Vzz_1e21_V_per_m2": -7.51, "asymmetry": 0.54, "isotope": "87Rb", "quadrupole_coupling_size_MHz": 24.2, "highest_NQR_line_MHz": 12.7}, "In": {"Vzz_1e21_V_per_m2": -1.93, "asymmetry": 0.55, "Vzz_axis": "along c", "isotope": "115In", "quadrupole_coupling_size_MHz": 36.0, "highest_NQR_line_MHz": 5.85}, "P": {"Vzz_1e21_V_per_m2": -6.51, "asymmetry": 0.27}}}, "structure": {"cell": {"a": 8.314, "b": 14.567, "c": 7.001}, "sites": [["Cs", "4a", 0, 0, 0.25], ["Rb", "8j", 0.2027, 0.3196, 0], ["In", "4b", 0.5, 0, 0.25], ["P", "8j", 0.1724, 0.5944, 0]], "relaxed_in": "r²SCAN+rVV10", "starting_structure": "a calculated one from the Alexandria database"}, "ground_state": {"method": "r²SCAN+rVV10", "program": "dft", "energy_above_hull_meV_per_atom": 30, "magnetic_order": "none"}, "notes_on_the_results": {"notes": ["By Löwdin's projections, In's p orbital along the axis of Vzz holds 0.57 electrons, and the two across it 0.64 each on average. These counts move charge from anions to cations, so they compare only between sites with like neighbours, and to about 0.03 electron. In our tests an imbalance of under 0.2 electron followed the gradient poorly.", "The remaining notes are on the crystal's structure and ground state.", "At its size, the gap in r²SCAN+rVV10 is typically 20 to 40% too narrow, by our tests, and can be under half the real one."]}, "run_times": {"this_property": ["r²SCAN+rVV10 single point with electric field gradients (12 atoms, 120 k-points): 35 s on 4 vCPUs (Intel Xeon).", "r²SCAN+rVV10 single point (12 atoms, 120 k-points): 44 s on 4 vCPUs (Intel Xeon).", "Together these used 5.3 vCPU-minutes."]}}